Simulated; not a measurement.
{"formula": "C8H12N2O2", "space_group": "P2_1/c", "property": "spin–orbit splittings at the band edges", "method": {"name": "r²SCAN with spin–orbit coupling", "program": "dft", "known_error": "In our tests on 11 semiconductors with no atom heavier than tellurium, r²SCAN's split-off energies were typically 5% under the measured ones (in Carrier and Wei, arXiv:cond-mat/0403409), while its gaps are usually too narrow, and its spin splittings have had only one test against measurement (Sakano et al., arXiv:1205.3005)."}, "notes": ["The bands, and so the gap, were made self-consistent with spin–orbit coupling, with no atom moved.", "The crystal has an inversion, which with time reversal keeps every level twofold, so no band's spins are split.", "Coordinates of k are in the reciprocal axes of the conventional cell.", "The remaining notes are on the crystal's structure and ground state.", "In a crystal of molecules, the gap in r²SCAN+rVV10 was typically 35 to 45% narrower than by G₀W₀ in our tests."], "structure": {"cell": {"a": 3.73, "b": 10.102, "c": 10.349, "beta": 97.72}, "sites": [["C", "4e", 0.0988, 0.0364, 0.2471], ["C", "4e", 0.1753, 0.2446, 0.9582], ["C", "4e", 0.3054, 0.0241, 0.3792], ["C", "4e", 0.339, 0.1217, 0.4736], ["H", "4e", 0.0343, 0.6318, 0.2676], ["H", "4e", 0.0035, 0.2333, 0.8655], ["H", "4e", 0.0216, 0.2258, 0.039], ["H", "4e", 0.0997, 0.0435, 0.7678], ["H", "4e", 0.2804, 0.0232, 0.1735], ["H", "4e", 0.3891, 0.1698, 0.9654], ["O", "4e", 0.4369, 0.6876, 0.8186], ["N", "4e", 0.4668, 0.5966, 0.9067]], "relaxed_in": "r²SCAN+rVV10", "starting_structure": "a measured one from the Crystallography Open Database"}, "values": {"r²SCAN_gap_without_the_coupling_eV": 2.66, "r²SCAN_gap_with_the_coupling_eV": 2.66, "valence_top_at": "Γ", "conduction_bottom_at": "near k = (0.36, 0, 0.21)", "valence_spin_splitting_meV": 0, "valence_spin_splitting_coefficient_α_eV_Å": 0, "conduction_spin_splitting_meV": 0, "conduction_spin_splitting_coefficient_α_eV_Å": 0}, "ground_state": {"method": "r²SCAN+rVV10", "program": "dft", "energy_above_hull_meV_per_atom": 277, "magnetic_order": "none"}, "notes_on_the_results": {"notes": ["Without the coupling, neither edge is a threefold level that lies clear of the other bands, so no split-off energy is given."]}, "run_times": {"this_property": ["r²SCAN single point (48 atoms, 24 k-points): 8 s on 4 vCPUs (AMD EPYC).", "r²SCAN single point (48 atoms, 96 k-points): 11 s on 16 vCPUs (AMD EPYC).", "r²SCAN single point with band energies, 2 runs (48 atoms, 24 k-points): 5 s (bands at 17 k-points) and 12 s (bands at 86 k-points) on 16 vCPUs (AMD EPYC).", "r²SCAN+SOC single point with band energies (48 atoms, 24 k-points, with a search for the band edges over many further k-points): 11 s on 16 vCPUs (AMD EPYC).", "Together these used 11 vCPU-minutes."]}}